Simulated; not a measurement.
{"formula": "Al2O3", "space_group": "Pna2_1", "property": "surface energy and band edges", "of": {"face": "(0 0 1)", "terminations": ["Al, with O at 0.77 Å beneath it as cut", "Al, with 3 O at 0.59 Å beneath it as cut"]}, "method": {"name": "r²SCAN on a slab, with HSE06 for the band edges that are marked so", "program": "dft", "known_error": "We haven't tested such a face's values against measurement."}, "notes": ["The surface stress is rough: in our test on one face of a metal, it went from 0.8 to 1.9 N/m with the mesh and the thickness.", "The cut breaks 19.9 Al–O (1.78 to 2.24 Å) bonds per nm², for the two new faces together.", "The slab's two sides differ, so its energy and stress are their means, and any pair of numbers is in the order of the terminations.", "The slab is bare and stoichiometric. A learned potential (PET-OMat) chose its cut and starting positions, from which r²SCAN relaxed it, with its middle held. A reconstruction may have been missed.", "The remaining notes are on the crystal's structure and ground state.", "A real form can lie above another if it is made at high pressure or temperature. DFT can also misrank two forms, as r²SCAN puts rutile above anatase, and hcp Co above bcc.", "The gap in r²SCAN is typically 20 to 30% too narrow, by our tests."], "caution": "Some of these results are doubtful; see the notes after them.", "structure": {"cell": {"a": 4.837, "b": 8.312, "c": 8.937}, "sites": [["Al", "4a", 0.1732, 0.0305, 0], ["Al", "4a", 0.1837, 0.66, 0.0098], ["Al", "4a", 0.1861, 0.346, 0.7881], ["Al", "4a", 0.177, 0.3476, 0.2007], ["O", "4a", 0.0204, 0.8243, 0.1288], ["O", "4a", 0.0216, 0.4881, 0.6353], ["O", "4a", 0.0186, 0.1685, 0.1411], ["O", "4a", 0.1567, 0.6686, 0.3742], ["O", "4a", 0.157, 0.999, 0.4054], ["O", "4a", 0.1567, 0.3388, 0.3997]], "relaxed_in": "r²SCAN", "starting_structure": "a measured one from the Crystallography Open Database", "slab": {"atoms": 120, "thickness_A": 26.8, "surface_cell": {"a": 4.84, "b": 8.31, "gamma": 90.0}}}, "values": {"mean_surface_energy_J_per_m2": 2.33, "ionisation_energy_eV": null, "electron_affinity_eV": null, "mean_tensile_surface_stress_averaged_over_directions_N_per_m": -4.2, "outer_atoms_move_out_from_slab_middle_A": [{"Al": -0.38}, {"Al": -0.9}]}, "measured": ["Measured on Al2O3 (phase not stated): mean surface energy 0.905 J/m² (polycrystal).", "Measured on Al2O3 (phase not stated): mean surface energy 0.905 J/m² (face)."], "ground_state": {"method": "r²SCAN", "program": "dft", "energy_above_hull_meV_per_atom": 25, "magnetic_order": "none"}, "notes_on_the_results": {"notes": ["Once relaxed, the slab seems to have an electric field inside, which tilts its levels from one face to the other. So its levels are unreliable, and aren't given as values.", "The slab has no gap, because its faces have states of their own or charge passes between them. Moments or a larger reconstruction could open a gap and lower the energy.", "The remaining notes are on the crystal's structure and ground state.", "The crystal lies 25 meV per atom above another structure of this formula, a measured one (COD 2300448) in space group R-3c."]}, "run_times": {"this_property": ["The learned potential PET-OMat, first guess at the structure, which DFT may not use (40 atoms): 8 s on 4 vCPUs (AMD EPYC).", "The learned potential PET-OMat, screening and relaxations of candidate slabs, 5 runs: from 1.9 min (at most 128 atoms, 1 face) to 7.2 min (at most 200 atoms, 4 faces) on 16 vCPUs, summing to 20 min.", "r²SCAN single point, 15 runs: from 17 s (80 atoms, 6 k-points, cell with vacuum) to 4.4 min (120 atoms, 84 k-points, cell with vacuum) on 16 vCPUs (AMD EPYC), summing to 22 min.", "r²SCAN single point, 4 runs (40 atoms): from 15 s (40 k-points) to 24 s (54 k-points) on 4 vCPUs (AMD EPYC), summing to 75 s.", "r²SCAN relaxation in a fixed cell, 7 runs (cell with vacuum): from 30 s (80 atoms, 8 k-points, 5 steps) to 4.0 min (120 atoms, 40 k-points, 8 steps) on 16 vCPUs (AMD EPYC), summing to 9.0 min.", "r²SCAN single point with band energies, 2 runs (cell with vacuum): 1.7 min (120 atoms, 15 k-points, bands at 22 k-points) and 3.1 min (200 atoms, 9 k-points, bands at 14 k-points) on 16 vCPUs (AMD EPYC).", "r²SCAN single point with band energies, 2 runs (40 atoms, bands at 1 k-point): 13 s (16 k-points) and 20 s (45 k-points) on 4 vCPUs (AMD EPYC).", "HSE06 single point (40 atoms, 16 k-points): 23 s on 16 vCPUs (AMD EPYC).", "HSE06 single point, 2 runs (80 atoms, cell with vacuum): 10 min (6 k-points) and 31 min (15 k-points) on 16 vCPUs.", "HSE06 single point (120 atoms, 4 k-points, cell with vacuum): 76 min on 32 vCPUs (AMD EPYC).", "Together these used 66 vCPU-hours.", "These runs were for 4 cuts of its faces together."]}}